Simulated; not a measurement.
{"subject": "Diffusion of one Co adatom on two layers of pseudomorphic Ag on Ru(0001)", "series": ["Adatoms on two layers of pseudomorphic Ag on Ru(0001), in which the adatom changes", "Co adatoms on Ru(0001), with a pseudomorphic cap beneath them, in which the cap changes"], "substrate": "The cell has Ag₃₂Ru₄₈ and one adatom, in 10.79 × 10.79 Å at 60°, and is 24.0 Å high. It was cut from the hcp crystal (a = 2.697 Å in r²SCAN+rVV10, and r²SCAN+rVV10's c/a of 1.577), with close-packed rows along x, and its lowest 32 atoms are held. The added element's arrangement is a chosen model, begun on the sites that continue the metal's own stacking, and wasn't compared with others, such as mixed, clustered or misfitted ones. The clean slab was relaxed in each semilocal method, also from one random shake, which found nothing lower by over 0.02 eV. The lowest site's slab was also relaxed without its adatom. That found nothing lower in r²SCAN+rVV10 and PBEsol. It ended under that clean slab, by 0.51 eV in RPBE (with atoms moved by up to 1.3 Å). So there adsorption energies count from that reconstructed layer, which this cell's size may select, and whose arrangement the site may or may not share. The clean surface's other values, the changes from it and the names of places are of the first structure. No other reconstruction was tried, whatever the real face does.", "method": {"r²SCAN+rVV10": "Plane-wave PAW in the DFT code, with a cutoff of 510 eV (the middle of a smooth one), 3 × 3 k-points centred on Γ, Gaussian smearing of 0.15 eV extrapolated to zero, and a dipole correction. Spin is collinear, with a free moment. Each site and saddle is converged to 0.03 eV/Å on DFT's own forces, and each saddle's DFT curvature along its path is negative or nearly zero, unless a doubt says otherwise. Forces had an SCF tolerance of 1e-6 eV an atom, which is looser than the default. Each energy had the default, and the program's search for lower electronic states.", "PBEsol": "Converged in the same way at its own lattice constant (-0.2%), with a cutoff of 420 eV. r²SCAN+rVV10's points didn't give its barriers, so it had a search of its own, from those paths.", "RPBE": "Converged in the same way at its own lattice constant (+1.4%), with a cutoff of 420 eV. r²SCAN+rVV10's points didn't give its barriers, so it had a search of its own, from those paths.", "search": "The learned potential PET-OMat-S v1.0.0, corrected to this case's 144 r²SCAN+rVV10 points, proposed the structures. From 6 unlike places it found 10 sites and traced 23 paths between sites, and 6 exchanges with one surface atom, of which DFT followed the lowest if it came within about 0.6 eV of the hops. Every energy here is DFT's, but which sites a saddle joins, and the stability of each point in other directions, rest on that corrected potential.", "left_out": "The energies have no zero-point or thermal part, and no spin–orbit coupling. The cell is neutral, and the surface has no defects but those named."}, "known_errors": ["No measurement on a strained, capped, alloyed or partly covered metal was compared. Against 87 measured barriers on flat faces, mostly of metals, r²SCAN+rVV10's median error is 26% (0.08 eV), more often too high than too low, which misses our mark of 20%. Between cases that share an adatom or a substrate and differ by over 0.1 eV, it has the right order in 169 of 186 pairs, with a mean error of 47% of the mean difference. The measurements have errors too, and those of different laboratories sometimes differ severalfold. On the 67 that all three have, the median errors are 25% in r²SCAN+rVV10, 26% in PBEsol and 19% in RPBE.", "Against 26 measured adsorption energies of metal atoms, nearly all on metals, r²SCAN+rVV10's median error is 26% (0.53 eV; always guessing the measured median gives 15%), and it binds too strongly in 21. That misses our mark of 10%.", "A harder search from other starts, begun on another potential, was made for 24 random cases of this sort. It changed none of 31 barriers by over 0.03 eV, and 2 more had a value in only one of the searches. Rearranged structures are only met by chance, and it met one over 0.1 eV below the usual search's lowest in 1 of those cases. In one its lowest site was 1.6 eV (20%) higher.", "In 15 random cases on flat metals, two more layers with a finer k-mesh and more vacuum changed barriers by a mean of 0.01 eV (2% of their mean size) and at most 0.03 eV, and adsorption energies by a mean of 0.04 eV (1% or less of their mean size) and at most 0.14 eV. In 1 case the larger cell gave no barrier. In one more the two cells' lowest sites were unlike structures, 2.8 eV apart.", "In 11 random cases on flat metals, a wider cell changed barriers by a mean of 0.01 eV (3% of their mean size) and at most 0.07 eV, and adsorption energies by a mean of 0.04 eV (1% of their mean size) and at most 0.11 eV. In one more the two cells' lowest sites were unlike structures, 1.1 eV apart."], "meanings": "An adsorption energy is from the clean slab and the free atom, and is negative where the atom binds. A barrier for hopping is the highest saddle on the lowest route that was found from the adatom's lowest site to a copy of it, less that site's energy. A structure counts as rearranged, and not as a site, if an atom of the slab has left its place, or if the adatom lies over 2 Å below where it would touch the slab from above (by covalent radii).", "doubts": ["Some of these results are doubtful; see the notes after them."], "energies_eV": {"barrier for hopping, in the easiest direction": {"r²SCAN+rVV10": 0.145, "PBEsol": 0.046}, "adsorption energy": {"r²SCAN+rVV10": -2.717, "PBEsol": -2.77}, "adsorption energy in the rearranged structure": {"r²SCAN+rVV10": -3.328}}, "not_found": ["The barrier for hopping in the easiest direction isn't given in RPBE, as RPBE's lowest route is at its top mostly a shift of the whole reconstructed layer, and not a move of the adatom. That route's top lies 0.17 eV above the site.", "The barrier for exchange with a surface atom isn't given in r²SCAN+rVV10, as the methods' searches found unlike routes, and the far lower one wasn't followed in all of them.", "The barrier for exchange with a surface atom isn't given in RPBE, as the methods' searches found unlike routes, and the far lower one wasn't followed in all of them.", "The adsorption energy isn't given in RPBE. Near r²SCAN+rVV10's site it converged to -2.74 eV, in a structure that its search didn't count as a site, and the lowest one that it did count has -2.36 eV."], "agreement_between_methods": ["The barrier for hopping spans 0.099 eV among these 2 methods, or 104% of their mean size.", "The adsorption energy spans 0.053 eV among these 2 methods, or 2% of their mean size.", "They agree on the sign of each energy that more than one of them gives."], "routes_in_r²SCAN+rVV10": {"barrier for hopping, in the easiest direction": "Routes of this height span the whole plane. On the corrected potential one of them has 7 moves, of 0.4, 0.3, 0.4, 0.6, 0.4, 0.3 and 0.4 Å, and advances by (-1.4, 2.3) Å. At its highest saddle it is mostly the surface's atoms that move."}, "sites_and_saddles_in_r²SCAN+rVV10": {"lowest site": {"nearest_neighbours_A": "1 Ag at 2.52, 2 Ag at 2.67, 2 Ag at 2.82", "height_over_the_clean_slab's_outermost_atom_A": 1.93, "most_displaced_atom_of_the_slab": "Ag, by 1.32 Å, with its neighbours 1 Ag at 2.80, 2 Ag at 2.82, 1 Ag at 2.84, 1 Ag at 2.85, 1 Ag at 2.86, 1 Ag at 2.87, 1 Ag at 2.91, 1 Ag at 3.01, 1 Ag at 3.06, 1 Ag at 3.12 Å", "adatom's_Bader_charge_e": 0.24, "adatom's_Hirshfeld_moment_muB": 2.12, "cell's_moment_muB": 2.12, "change_in_the_work_function_eV": -0.36, "atoms_around_the_adatom_A": "Co 0.00 0.00 0.00; Ag -1.05 0.61 -2.20; Ag 1.70 0.58 -1.98; Ag 0.35 -1.76 -1.98; Ag -2.19 -1.59 -0.78; Ag 0.28 2.70 -0.78"}, "saddle of the hop": {"energy_over_the_lowest_site_eV": 0.145, "nearest_neighbours_A": "1 Ag at 2.50, 1 Ag at 2.66, 1 Ag at 2.67, 1 Ag at 2.88, 1 Ag at 2.94", "height_over_the_clean_slab's_outermost_atom_A": 1.92, "most_displaced_atom_of_the_slab": "Ag, by 1.19 Å, with its neighbours 3 Ag at 2.83, 1 Ag at 2.84, 1 Ag at 2.87, 2 Ag at 2.88, 1 Ag at 2.89, 1 Ag at 2.91, 1 Ag at 3.09, 1 Ag at 3.20 Å", "adatom's_Bader_charge_e": 0.25, "adatom's_Hirshfeld_moment_muB": 2.12, "cell's_moment_muB": 2.12, "change_in_the_work_function_eV": -0.35, "adatom's_rough_share_of_the_motion_along_the_path": 0.0, "atoms_around_the_adatom_A": "Co 0.00 0.00 0.00; Ag -1.05 0.53 -2.21; Ag 1.71 0.54 -1.97; Ag 0.35 -1.81 -1.93; Ag -2.20 -1.67 -0.81; Ag 0.30 2.73 -1.06; Ag 3.15 -1.84 -2.00; Ag -2.33 2.86 -1.96"}, "saddle of the exchange, whose barrier isn't given": {"energy_over_the_lowest_site_eV": 0.623, "nearest_neighbours_A": "1 Ag at 2.52, 1 Ag at 2.54, 1 Ag at 2.58, 1 Ag at 3.01", "height_over_the_clean_slab's_outermost_atom_A": 1.91, "most_displaced_atom_of_the_slab": "Ag, by 1.87 Å, with its neighbours 1 Co at 2.54, 1 Ag at 2.73, 2 Ag at 2.74, 1 Ag at 2.75 Å", "adatom's_Bader_charge_e": 0.27, "adatom's_Hirshfeld_moment_muB": 2.13, "cell's_moment_muB": 2.13, "change_in_the_work_function_eV": -0.31, "adatom's_rough_share_of_the_motion_along_the_path": 0.32, "atoms_around_the_adatom_A": "Co 0.00 0.00 0.00; Ag 0.28 -1.23 -2.18; Ag 2.08 1.45 -0.20; Ag -1.02 1.17 -2.07; Ag 2.66 -1.17 -0.79; Ag -2.51 -1.23 -1.83; Ag 0.14 3.30 -0.77"}, "end of the exchange": {"nearest_neighbours_A": "1 Ag at 2.50, 1 Ag at 2.62, 3 Ag at 2.63, 1 Ag at 2.71, 1 Ag at 2.72, 1 Ag at 2.73, 1 Ag at 2.76, 1 Ag at 2.78", "height_over_the_clean_slab's_outermost_atom_A": -0.39, "most_displaced_atom_of_the_slab": "Ag, by 2.11 Å, with its neighbours 1 Co at 2.50, 2 Ag at 2.83, 1 Ag at 3.04, 1 Ag at 3.11 Å", "place": "in the place of the atom that it pushed out", "adatom's_Bader_charge_e": 0.32, "adatom's_Hirshfeld_moment_muB": 1.93, "cell's_moment_muB": 1.86, "change_in_the_work_function_eV": -0.34, "atoms_around_the_adatom_A": "Co 0.00 0.00 0.00; Ag -0.73 -0.41 2.35; Ag 2.59 -0.04 0.36; Ag 1.29 -0.81 -2.14; Ag 1.26 2.28 0.36; Ag -0.07 1.54 -2.14; Ag -1.36 -2.32 0.35; Ag -1.41 -0.80 -2.18; Ag -2.70 -0.02 0.36; Ag -1.36 2.24 0.86; Ag 1.24 -2.28 0.99; Ag 2.64 1.53 -2.11; Ag -0.05 -3.13 -2.09; Ag -2.75 1.53 -2.08"}, "other site 1": {"energy_over_the_lowest_site_eV": 0.008, "nearest_neighbours_A": "1 Ag at 2.52, 1 Ag at 2.59, 1 Ag at 2.71, 1 Ag at 2.75", "height_over_the_clean_slab's_outermost_atom_A": 1.94, "most_displaced_atom_of_the_slab": "Ag, by 1.11 Å, with its neighbours 1 Ag at 2.84, 1 Ag at 2.85, 1 Ag at 2.86, 2 Ag at 2.87, 3 Ag at 2.88, 1 Ag at 2.94, 1 Ag at 3.11, 1 Ag at 3.26, 1 Ag at 3.29 Å", "adatom's_Bader_charge_e": 0.25, "adatom's_Hirshfeld_moment_muB": 2.12, "cell's_moment_muB": 2.12, "change_in_the_work_function_eV": -0.38, "atoms_around_the_adatom_A": "Co 0.00 0.00 0.00; Ag -1.07 -0.77 -2.15; Ag 0.43 1.51 -2.06; Ag 1.81 -0.82 -1.84; Ag -2.12 1.51 -0.89; Ag 0.46 -3.16 -1.91; Ag -3.56 -0.90 -0.95; Ag 3.21 1.50 -1.97"}, "other site 2": {"energy_over_the_lowest_site_eV": 0.012, "nearest_neighbours_A": "1 Ag at 2.52, 2 Ag at 2.66, 2 Ag at 2.86", "height_over_the_clean_slab's_outermost_atom_A": 1.92, "most_displaced_atom_of_the_slab": "Ag, by 1.29 Å, with its neighbours 1 Ag at 2.81, 2 Ag at 2.82, 1 Ag at 2.84, 1 Ag at 2.85, 1 Ag at 2.86, 1 Ag at 2.88, 1 Ag at 2.89, 1 Ag at 2.99, 1 Ag at 3.05, 1 Ag at 3.15 Å", "adatom's_Bader_charge_e": 0.25, "adatom's_Hirshfeld_moment_muB": 2.11, "cell's_moment_muB": 2.12, "change_in_the_work_function_eV": -0.35, "atoms_around_the_adatom_A": "Co 0.00 0.00 0.00; Ag 0.00 1.26 -2.18; Ag 1.42 -1.08 -1.97; Ag -1.43 -1.08 -1.97; Ag 2.47 1.23 -0.77; Ag -2.47 1.23 -0.77; Ag 0.00 -3.55 -1.92"}, "other site 3": {"energy_over_the_lowest_site_eV": 0.044, "nearest_neighbours_A": "1 Ag at 2.51, 2 Ag at 2.65, 1 Ag at 2.85", "height_over_the_clean_slab's_outermost_atom_A": 1.92, "most_displaced_atom_of_the_slab": "Ag, by 1.17 Å, with its neighbours 1 Ag at 2.82, 1 Ag at 2.85, 1 Ag at 2.86, 4 Ag at 2.89, 1 Ag at 2.91, 1 Ag at 2.93, 1 Ag at 3.13, 1 Ag at 3.25, 1 Ag at 3.28 Å", "adatom's_Bader_charge_e": 0.25, "adatom's_Hirshfeld_moment_muB": 2.12, "cell's_moment_muB": 2.13, "change_in_the_work_function_eV": -0.36, "atoms_around_the_adatom_A": "Co 0.00 0.00 0.00; Ag 0.06 1.23 -2.18; Ag -1.37 -1.10 -1.98; Ag 1.44 -1.12 -1.93; Ag -2.44 1.20 -0.85; Ag 2.62 1.17 -0.98; Ag 0.08 -3.56 -1.92"}, "rearranged structure": {"energy_over_the_lowest_site_eV": -0.61, "nearest_neighbours_A": "2 Ag at 2.67, 2 Ag at 2.74, 2 Ag at 2.75, 2 Ag at 2.89", "height_over_the_clean_slab's_outermost_atom_A": 1.07, "most_displaced_atom_of_the_slab": "Ag, by 2.00 Å, with its neighbours 1 Ag at 2.66, 1 Co at 2.67, 1 Ag at 2.70, 1 Ag at 2.82, 2 Ag at 2.84, 2 Ag at 2.92, 2 Ag at 2.95 Å", "adatom's_Bader_charge_e": 0.29, "adatom's_Hirshfeld_moment_muB": 2.06, "cell's_moment_muB": 2.07, "change_in_the_work_function_eV": -0.3, "atoms_around_the_adatom_A": "Co 0.00 0.00 0.00; Ag 1.38 -1.14 -1.98; Ag -0.29 1.77 -1.98; Ag -2.52 0.10 -1.07; Ag -1.17 -2.24 -1.07; Ag 1.34 2.39 0.24; Ag 2.74 -0.04 0.24; Ag -1.54 2.43 0.32; Ag 1.33 -2.55 0.32; Ag -1.08 -0.62 -3.53; Ag 3.03 1.75 -1.95; Ag 1.38 0.80 -3.81"}}, "in_the_other_searches": {"PBEsol": {"lowest site": {"place": "a bridge", "nearest_neighbours_A": "2 Ag at 2.50, 1 Ag at 2.70, 1 Ag at 2.72", "size_of_the_adatom's_moment_muB": 2.09}, "saddle of the easiest hop": {"place": "an hcp hollow (above an atom of the second layer)", "nearest_neighbours_A": "1 Ag at 2.52, 2 Ag at 2.53", "size_of_the_adatom's_moment_muB": 2.11}}, "RPBE": {"lowest site": {"nearest_neighbours_A": "1 Ag at 2.54, 2 Ag at 2.78, 2 Ag at 2.87", "size_of_the_adatom's_moment_muB": 2.12}, "saddle of the easiest hop": {"nearest_neighbours_A": "1 Ag at 2.52, 1 Ag at 2.79, 1 Ag at 2.90, 1 Ag at 2.91, 1 Ag at 2.93", "size_of_the_adatom's_moment_muB": 2.1}}}, "clean_surface": {"work_function_eV": {"r²SCAN+rVV10": 4.69, "PBEsol": 4.76, "RPBE": 4.45}, "top_layer's_d_band_centre_from_the_Fermi_level_eV": {"r²SCAN+rVV10": {"Ag": -4.66}}}, "free_atom": {"moment_muB": {"r²SCAN+rVV10": 3.0, "PBEsol": 3.0, "RPBE": 3.0}}, "notes_on_the_results": {"doubts": ["The search in RPBE ended with a site or path that DFT hadn't converged and that might change a barrier.", "r²SCAN+rVV10 converged on a lower minimum than the one given, which the search's last paths don't include, so it may have missed a lower site.", "RPBE converged on a lower minimum than the one given, which the search's last paths don't include, so it may have missed a lower site.", "The search met a structure in which the atom has gone beneath the surface, or displaced or reacted with its atoms, and which is 0.61 eV lower in r²SCAN+rVV10, 0.37 eV lower in PBEsol and 0.94 eV lower in RPBE. So any barriers are those of a metastable adatom, and the barrier to that structure, which wasn't calculated, may be lower.", "In RPBE a path between sites that is lower than the hop leads down into a rearranged structure, on the corrected potential. It wasn't counted as a hop, so the atom may well sink or react before it hops, and no rates are given.", "At the lowest site one of the slab's atoms has moved by 1.3 Å, so the adatom is partly embedded or the surface has buckled under it.", "At the saddle of the exchange an atom far from the adatom has moved by 1.2 Å, so its energy probably depends on the cell's size."]}, "run_times": ["r²SCAN+rVV10 relaxation of a bulk metal in the DFT code (2 atoms): 12 s on 8 vCPUs (AMD EPYC).", "r²SCAN+rVV10 relaxation of a clean slab (80 atoms): 491 s on 16 vCPUs (AMD EPYC).", "search for sites and paths on the learned potential PET-OMat-S v1.0.0 (81 atoms): 2,387 s on 8 vCPUs (AMD EPYC).", "r²SCAN+rVV10 single points that steer the search in the DFT code, 45 runs (81 atoms): 19 to 65 s each on one H100.", "search for sites and paths on the learned potential PET-OMat-S v1.0.0, corrected to the DFT points so far, 18 runs (81 atoms): 535 to 2,838 s each on 16 vCPUs (AMD EPYC, Intel Xeon).", "r²SCAN+rVV10 points that settle a minimum, and its search for lower states, in the DFT code, 9 runs (81 atoms): 42 to 101 s each on one H100.", "r²SCAN+rVV10 points that settle a saddle, and its search for lower states, in the DFT code, 14 runs (81 atoms): 60 to 257 s each on one H100.", "search for sites and paths on the learned potential PET-OMat-S v1.0.0, corrected to the DFT points so far, 14 runs (81 atoms): 760 to 1,936 s each on 8 vCPUs (AMD EPYC, Intel Xeon).", "r²SCAN+rVV10 single point of a clean slab, with the search for lower states, in the DFT code, 2 runs (80 atoms): 39 to 44 s each on one H100.", "r²SCAN+rVV10 states of a free atom in the DFT code (1 atoms): 152 s on 8 vCPUs (AMD EPYC).", "PBEsol relaxation of a bulk metal in the DFT code (2 atoms): 8 s on 8 vCPUs (AMD EPYC).", "PBEsol relaxation of a clean slab, 2 runs (80 atoms): 27 to 258 s each on 16 vCPUs (AMD EPYC).", "PBEsol single point of a clean slab, with the search for lower states, in the DFT code (80 atoms): 437 s on 16 vCPUs (AMD EPYC).", "PBEsol states of a free atom in the DFT code (1 atoms): 26 s on 8 vCPUs (AMD EPYC).", "PBEsol points that settle a minimum, and its search for lower states, in the DFT code, 6 runs (81 atoms): 36 to 136 s each on one H100.", "PBEsol points that settle a saddle, and its search for lower states, in the DFT code, 6 runs (81 atoms): 43 to 125 s each on one H100.", "search for sites and paths on the learned potential PET-OMAD-S v1.0.0, corrected to the DFT points so far (81 atoms): 531 s on 16 vCPUs (AMD EPYC).", "PBEsol single points that steer the search in the DFT code, 3 runs (81 atoms): 19 to 40 s each on one H100.", "search for sites and paths on the learned potential PET-OMAD-S v1.0.0, corrected to the DFT points so far, 4 runs (81 atoms): 516 to 871 s each on 8 vCPUs (AMD EPYC).", "RPBE relaxation of a bulk metal in the DFT code (2 atoms): 8 s on 8 vCPUs (AMD EPYC).", "RPBE relaxation of a clean slab, 2 runs (80 atoms): 24 to 247 s each on 16 vCPUs (AMD EPYC).", "RPBE single point of a clean slab, with the search for lower states, in the DFT code (80 atoms): 460 s on 16 vCPUs (AMD EPYC).", "RPBE states of a free atom in the DFT code (1 atoms): 30 s on 8 vCPUs (AMD EPYC).", "RPBE points that settle a minimum, and its search for lower states, in the DFT code, 11 runs (81 atoms): 34 to 97 s each on one H100.", "RPBE points that settle a saddle, and its search for lower states, in the DFT code, 36 runs (81 atoms): 34 to 174 s each on one H100.", "RPBE single points that steer the search in the DFT code, 32 runs (81 atoms): 12 to 41 s each on one H100.", "r²SCAN+rVV10 relaxation of a clean slab (80 atoms): 18 s on one H100.", "PBEsol relaxation of a clean slab (80 atoms): 10 s on one H100.", "PBEsol single point of a clean slab, with the search for lower states, in the DFT code (80 atoms): 26 s on one H100.", "RPBE relaxation of a clean slab (80 atoms): 13 s on one H100.", "RPBE single point of a clean slab, with the search for lower states, in the DFT code (80 atoms): 23 s on one H100."]}